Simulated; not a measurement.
{"material": "amorphous As₂₀Se₈₀", "family": "selector and phase-change alloys", "design": {"base": "Se", "second": "As", "second_percent": 20, "third": null, "third_percent": 0, "fourth": null, "fourth_percent": 0}, "nominal_atomic_percent": {"As": 20.0, "Se": 80.0}, "method": "One cell of this glass, which learned potentials quenched from the melt and DFT then relaxed. One cell's values scatter about the glass's. The melts were cooled under a load, which was chosen to bring six trial glasses near their measured densities. So fast a quench leaves more disorder than a real glass has, and the composition may really crystallise or unmix. VASP then calculated the cells in r²SCAN+rVV10 at one k-point, without spin. A cell counts as relaxed if no force is over 0.15 eV/Å. A learned potential proposes how the ions follow a strain or a field, and directions in which it slides are pinned. That can leave one cell's modulus a fifth too high. The moduli are Voigt's averages, an upper bound. Neighbours are counted within 0.4 Å of the sum of their covalent radii but not across four-membered rings, and their means are over the atoms. The mean bond length averages each kind of bond's median. The formation energy is from the elements' crystals and molecules, whose runs had their own cutoff and k-meshes, with no correction. The electrons' responses are plain r²SCAN's. The spectrum is of independent electrons on a finer mesh, with the empty bands raised by HSE06's shift. Tauc's line is fitted where α is 100,000 to 400,000 per cm. The index is at 1550 nm, from that spectrum alone. The index leaves out the defects' absorption, below the Tauc gap or under 0.25 eV in r²SCAN. A nearly gapless cell's index can be a fifth from the others'.", "check_against_measurements": {"summary": "Against measurements on chalcogenide films and glasses, this method's mean error, and its root-mean-square error in a change, were: density 3% low and 4% (32 cases, and 1 with no value); Young's modulus 14% low and 20% (32 cases); index 7% high and 11% (18 cases); dielectric constant κ 4% high and 24% (8 cases, and 2 with no value); Tauc gap 22% low and 29% (27 cases). Over amorphous materials of all sorts, they were 1% high and 2% for 50 bond lengths, and 1% high and 13% for 53 coordination numbers. Between like materials the Tauc gap did no better than predicting no change. There were too few cases to judge dielectric constant κ. No formation energy or thermal conductivity was compared.", "properties": {"density": {"bar": "met", "least_change_taken_as_resolved": "10%"}, "Young's modulus": {"bar": "missed, with an error in a change of 20%, against a bar of 13% and 44% for predicting no change", "least_change_taken_as_resolved": "22%"}, "refractive index": {"bar": "missed, with an error in a change of 11%, against a bar of 3.5% and 22% for predicting no change", "least_change_taken_as_resolved": "13%"}, "mean bond length": {"bar": "missed, with an error in a change of 2.7% among films, against a bar of 2% and 22% for predicting no change", "least_change_taken_as_resolved": "4%"}, "mean coordination number": {"bar": "missed, with an error in a change of 13% (15% among films), against a bar of 10% and 69% for predicting no change", "least_change_taken_as_resolved": "17%"}}, "failed": {"Tauc gap, between like materials": "an error in a change of 29%, against a bar of 9% and 24% for predicting no change"}}, "atoms_in_the_cell": {"As": 20, "Se": 80}, "density_g_per_cm3": 4.344, "youngs_modulus_gpa": 13.671, "mean_coordination": 2.2, "mean_bond_length_angstrom": 2.398, "formation_energy_ev_per_atom": 0.031, "static_dielectric_constant": 9.39, "refractive_index": 2.733, "tauc_gap_ev": 1.503, "bulk_modulus_gpa": 12.226, "shear_modulus_gpa": 5.204, "electronic_dielectric_constant": 7.367, "hse06_gap_between_levels_at_gamma_ev": 1.799, "failures": [], "structure_from_the_learned_potential": {"cubic_cell_side_angstrom": 14.398, "positions_angstrom": {"As": [[13.944, 0.352, 0.297], [12.582, 4.354, 4.201], [7.342, 12.137, 1.489], [8.363, 9.803, 6.563], [9.26, 5.101, 0.141], [6.288, 4.852, 9.606], [10.991, 12.633, 0.684], [0.642, 2.772, 7.485], [2.634, 14.253, 5.79], [0.061, 11.537, 0.453], [6.273, 1.235, 1.453], [6.662, 9.286, 3.656], [11.024, 12.609, 10.299], [6.425, 3.704, 4.011], [11.626, 3.252, 8.552], [12.918, 9.987, 8.859], [14.034, 8.278, 12.02], [4.045, 5.439, 1.851], [10.895, 7.321, 2.501], [10.046, 6.878, 10.712]], "Se": [[1.756, 11.386, 13.169], [9.04, 9.427, 4.293], [9.795, 13.991, 13.414], [4.724, 0.553, 4.91], [0.858, 10.239, 11.298], [8.572, 6.732, 7.699], [2.152, 6.678, 2.672], [1.791, 10.938, 5.925], [3.105, 13.237, 2.077], [5.638, 1.511, 8.211], [4.265, 2.893, 4.613], [6.901, 4.516, 14.278], [5.887, 13.59, 0.221], [8.459, 12.281, 6.678], [10.56, 3.122, 4.681], [13.41, 14.083, 8.232], [1.134, 2.495, 11.01], [3.798, 9.097, 0.844], [5.473, 5.885, 3.77], [5.569, 11.289, 10.574], [1.322, 5.132, 13.648], [6.858, 2.217, 13.736], [4.282, 5.991, 10.395], [1.718, 9.282, 7.521], [8.634, 12.571, 10.203], [3.324, 8.681, 3.094], [11.765, 1.507, 5.927], [2.549, 13.574, 9.914], [9.48, 4.538, 10.957], [12.724, 1.386, 9.687], [8.617, 7.124, 13.312], [7.971, 7.745, 9.771], [12.351, 4.028, 1.785], [8.189, 0.659, 4.463], [13.664, 7.789, 9.644], [2.506, 4.183, 7.804], [10.559, 1.761, 13.831], [14.177, 9.174, 0.968], [10.166, 8.803, 13.992], [0.947, 1.936, 1.507], [13.399, 4.526, 7.564], [4.948, 9.351, 11.759], [12.581, 11.859, 13.415], [6.831, 10.285, 14.392], [1.731, 7.177, 12.474], [5.745, 5.286, 7.29], [2.911, 0.948, 0.804], [0.989, 2.57, 5.089], [9.379, 12.99, 4.646], [11.313, 12.993, 7.925], [10.882, 6.752, 8.329], [4.29, 8.206, 9.734], [1.23, 0.188, 11.553], [12.225, 14.294, 1.906], [4.98, 7.082, 0.33], [13.625, 1.035, 4.593], [11.667, 9.215, 6.915], [12.784, 1.821, 13.147], [1.508, 13.395, 3.71], [11.897, 6.604, 4.539], [0.174, 9.504, 3.226], [6.047, 9.265, 5.978], [12.466, 6.221, 0.982], [8.421, 0.508, 10.422], [9.006, 5.816, 2.408], [5.94, 11.586, 3.353], [5.15, 2.744, 10.13], [2.013, 5.675, 5.963], [11.795, 4.133, 10.835], [11.142, 10.198, 10.46], [8.581, 1.042, 2.198], [4.508, 13.217, 11.273], [7.995, 1.469, 8.343], [3.764, 12.209, 6.416], [12.236, 11.214, 5.589], [12.327, 10.323, 3.469], [8.797, 10.502, 13.106], [7.526, 4.214, 6.118], [3.16, 7.579, 6.56], [2.639, 3.588, 12.49]]}}, "structure_relaxed_by_dft": {"cubic_cell_side_angstrom": 14.403, "positions_angstrom": {"As": [[13.987, 0.423, 0.414], [12.563, 4.476, 4.183], [7.298, 12.255, 1.555], [8.273, 9.761, 6.433], [9.184, 5.258, 14.351], [6.409, 4.903, 9.605], [11.02, 12.702, 0.733], [0.674, 2.687, 7.546], [2.556, 14.184, 5.848], [0.067, 11.505, 0.539], [6.336, 1.37, 1.388], [6.572, 9.325, 3.549], [11.021, 12.6, 10.367], [6.367, 3.594, 4.047], [11.679, 3.211, 8.588], [12.916, 10.022, 8.834], [14.091, 8.298, 12.006], [3.984, 5.293, 1.853], [10.854, 7.407, 2.37], [10.032, 6.866, 10.589]], "Se": [[1.793, 11.35, 13.269], [8.939, 9.531, 4.144], [9.851, 14.071, 13.451], [4.652, 0.518, 5.04], [0.942, 10.271, 11.352], [8.667, 6.709, 7.551], [2.096, 6.504, 2.71], [1.904, 10.823, 5.733], [3.179, 13.351, 2.107], [5.706, 1.524, 8.331], [4.209, 2.86, 4.767], [6.856, 4.569, 13.945], [5.866, 13.696, 0.216], [8.35, 12.247, 6.666], [10.684, 3.011, 4.592], [13.391, 14.068, 8.312], [1.312, 2.42, 11.079], [3.553, 8.892, 0.765], [5.491, 5.799, 3.682], [5.666, 11.205, 10.517], [1.317, 5.079, 13.671], [6.968, 2.248, 13.633], [4.336, 5.934, 10.387], [1.59, 9.264, 7.42], [8.611, 12.67, 10.344], [3.208, 8.579, 3.042], [11.829, 1.48, 5.991], [2.551, 13.487, 9.927], [9.502, 4.501, 10.939], [12.782, 1.386, 9.782], [8.541, 7.271, 13.079], [7.984, 7.748, 9.61], [12.116, 4.063, 1.819], [8.141, 0.72, 4.487], [13.741, 7.843, 9.625], [2.539, 4.085, 7.926], [10.641, 1.816, 13.925], [14.145, 9.127, 0.993], [10.124, 8.859, 13.858], [0.969, 2.016, 1.647], [13.468, 4.475, 7.593], [4.987, 9.325, 11.771], [12.637, 11.978, 13.472], [6.856, 10.36, 0.112], [1.726, 7.062, 12.388], [5.779, 5.231, 7.306], [2.882, 1.054, 0.796], [1.028, 2.48, 5.133], [9.458, 13.149, 4.831], [11.272, 13.022, 8.014], [10.944, 6.701, 8.23], [4.21, 8.168, 9.8], [1.367, 0.12, 11.65], [12.216, 14.372, 1.977], [4.934, 7.013, 0.376], [13.688, 0.891, 4.701], [11.663, 9.294, 6.9], [12.844, 1.862, 13.193], [1.512, 13.336, 3.674], [11.644, 6.673, 4.51], [0.017, 9.438, 3.277], [5.959, 9.149, 5.87], [12.456, 6.199, 0.948], [8.567, 0.624, 10.441], [8.826, 6.083, 2.163], [5.846, 11.644, 3.376], [5.313, 2.763, 10.255], [2.129, 5.576, 6.066], [11.819, 4.177, 10.835], [11.191, 10.17, 10.502], [8.596, 1.082, 2.211], [4.615, 13.146, 11.153], [8.082, 1.463, 8.325], [3.783, 12.147, 6.421], [12.239, 11.324, 5.606], [12.23, 10.402, 3.489], [8.75, 10.637, 13.136], [7.548, 4.179, 6.094], [3.142, 7.553, 6.694], [2.74, 3.577, 12.6]]}}, "run_times": ["melt and quench on a learned NEP in LAMMPS, and an anneal on PET-MAD-S 1.6, 6 runs (100 atoms): 1,060 to 1,112 s each on 4 vCPUs (AMD EPYC).", "r²SCAN+rVV10 relaxation in VASP, 6 runs (100 atoms): 702 to 1,807 s each on 16 vCPUs (AMD EPYC).", "r²SCAN response to a field in VASP, 4 runs (100 atoms): 1,516 to 2,771 s each on 16 vCPUs (AMD EPYC).", "r²SCAN+rVV10 force constants in VASP, 4 runs (100 atoms): 641 to 797 s each on 16 vCPUs (AMD EPYC, Intel Xeon).", "r²SCAN+rVV10 elastic constants in VASP, 6 runs (100 atoms): 670 to 1,295 s each on 16 vCPUs (AMD EPYC, Intel Xeon).", "HSE06 levels in VASP, 4 runs (100 atoms): 217 to 262 s each on 16 vCPUs (AMD EPYC).", "r²SCAN optical spectrum in VASP, 4 runs (100 atoms): 428 to 888 s each on 16 vCPUs (AMD EPYC)."]}